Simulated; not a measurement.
{"formula": "NaFeGaH6", "space_group": "P312", "property": "effective masses", "method": {"name": "r²SCAN without spin–orbit coupling or phonons, as the bare bands' conductivity masses, averaged over each edge's carriers at 300 K", "program": "The DFT code and BoltzTraP2 26.3.1"}, "notes": ["A carrier's mass is the harmonic mean over directions.", "The distance to the next band is the least at one k-point, among the states within 0.1 eV of the edge.", "Coordinates of k are in the reciprocal axes of the conventional cell.", "The remaining notes are on the crystal's structure and ground state.", "The gap in r²SCAN is typically 20 to 30% too narrow, by our tests."], "caution": "Some of these results are doubtful; see the notes after them.", "structure": {"cell": {"a": 4.271, "c": 5.131}, "sites": [["Na", "1a", 0, 0, 0], ["Fe", "1d", "1/3", "2/3", 0.5], ["Ga", "1f", "2/3", "1/3", 0.5], ["H", "6l", 0.0494, 0.3813, 0.306]], "relaxed_in": "r²SCAN", "starting_structure": "a calculated one from the Alexandria database"}, "values": {"electron_mass_mₑ": 1.1, "electron_masses_by_direction_mₑ": {"in the ab plane": 0.99, "along c": 1.2}, "electron_density_of_states_mass_mₑ": 1.7, "effective_density_of_conduction_states_at_300_K_per_cm3": 5.4e+19, "conduction_bottom_at": "near k = (0.33, 0.33, 0.46)", "distance_to_the_next_conduction_band_eV": 1.28, "hole_mass_mₑ": 25, "hole_masses_by_direction_mₑ": {"in the ab plane": 20, "along c": 49}, "hole_density_of_states_mass_mₑ": 29, "effective_density_of_valence_states_at_300_K_per_cm3": 3.8e+21, "valence_top_at": "near k = (0.67, −0.33, 0.34)", "distance_to_the_next_valence_band_eV": 0.01}, "ground_state": {"method": "r²SCAN", "program": "dft", "energy_above_hull_meV_per_atom": 49, "magnetic_order": "none"}, "notes_on_the_results": {"notes": ["The gap of these bands, 1.69 eV, is well under HSE06's with spin–orbit coupling, 3.40, but HSE06 can overstate the gaps of such compounds, so either may be the nearer."], "on_the_method": {"known_error": "We have no test on bands as narrow as its holes', whose masses depend strongly on the functional, and whose real carriers often hop as small polarons."}}, "run_times": {"this_property": ["r²SCAN single point with band energies, 4 runs (9 atoms, 150 k-points): from 6 s (bands at 1 k-point) to 12 s (bands at 88 k-points) on 4 vCPUs (Intel Xeon), summing to 39 s.", "r²SCAN single point with band energies, 2 runs (9 atoms, 150 k-points, bands at 320 k-points): 4 to 8 s each on 16 vCPUs.", "BoltzTraP2, band interpolation and Boltzmann transport (9 atoms, 4 bands, 392 irreducible k-points): 10 s on 4 vCPUs (AMD EPYC).", "Together these used 6.5 vCPU-minutes."]}}